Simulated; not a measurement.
{"formula": "Y3Pt4In4", "space_group": "Immm", "property": "orbital make-up of the electronic states", "method": {"name": "r²SCAN, with Löwdin's projections of the states", "program": "our DFT code", "known_error": "In our tests on 61 crystals, our DFT code and VASP agreed within 0.05 eV on a centre and 1 point on a share nine times in ten, but another choice of orbitals often changes a share by 10 to 60% of itself, and typically moves a centre by 0.1 eV, or by 0.3 for an early metal's d and 0.7 for a metal's p."}, "notes": ["Our DFT code projects the states on free atoms' orbitals, made orthogonal by Löwdin's method, and our own script averages over energy, so counts and shares are approximate.", "A shell's centre is the mean energy of the middle 80% of its filled states, over all its element's atoms, and its marks are the means around their 10% and 90% points. Its count includes its share of the bonds, so a formally empty shell has one too.", "Energies are from the Fermi level, and states are counted down to −12 eV, or −17 for Y 4d, In 5s and In 5p. A shell may have gaps between its marks, so its centre is a mean and needn't be a level. Weight in a distant band can pull a mark far out, and the centre too.", "Densities of states are of both spins, and are converged to about 5%, except beside narrow peaks and in dips. Those at the Fermi level are averaged over about 0.1 eV, so beside a steep edge they take in its tail.", "The rest of the states lies in shells that aren't named, such as most elements' outer s, or in no orbital, as between the atoms. Most metals' empty p shells aren't projected on, so their neighbours' counts and shares take in part of that weight.", "The d shell of Y is wide enough to take in part of the neighbours' states, so its weight in the filled states and at the Fermi level can be too high.", "These states are calculated without spin–orbit coupling, which would split In 5p and Pt 5d."], "values": {"filled_shells": {"Y 4d": {"electrons_per_atom": 2.0, "centre_eV": -2.69, "lower_mark_eV": -5.7, "upper_mark_eV": -0.3}, "Pt 5d": {"electrons_per_atom": 9.0, "centre_eV": -3.42, "lower_mark_eV": -4.5, "upper_mark_eV": -2.3}, "In 5s": {"electrons_per_atom": 1.1, "centre_eV": -6.06, "lower_mark_eV": -8.6, "upper_mark_eV": -1.7}, "In 5p": {"electrons_per_atom": 2.1, "centre_eV": -3.26, "lower_mark_eV": -6.9, "upper_mark_eV": -0.5}}, "states_at_the_fermi_level_per_eV_per_atom": 0.52, "mean_states_per_eV_per_atom_in_ranges_from_the_fermi_level": {"−1.5 to 0 eV": 0.44, "−0.3 to 0 eV": 0.46, "0 to 0.3 eV": 0.53, "0 to 1.5 eV": 0.43}, "shares_at_the_fermi_level_percent": {"Y 4d": 39, "In 5p": 28, "Pt 5d": 13, "In 5s": 4, "the rest": 17}, "states_at_the_fermi_level_per_eV_per_atom_of_its_element": {"Y 4d": 0.75, "Pt 5d": 0.18, "In 5s": 0.051, "In 5p": 0.41}}, "structure": {"cell": {"a": 3.84, "b": 7.951, "c": 15.63}, "sites": [["Y", "2a", 0, 0, 0], ["Y", "4j", 0.5, 0, 0.3898], ["Pt", "4h", 0, 0.2004, 0.5], ["Pt", "4i", 0, 0, 0.2397], ["In", "8l", 0, 0.3039, 0.3322]], "relaxed_in": "r²SCAN", "starting_structure": "a calculated one from the Alexandria database"}, "ground_state": {"method": "r²SCAN", "program": "our DFT code", "energy_above_hull_meV_per_atom": 60, "magnetic_order": "none"}, "notes_on_the_results": {"notes": ["Within 1.5 eV of the Fermi level the density of states, per eV and atom and averaged over about 0.1 eV, is highest (0.54) at +0.20 eV. Within 1.5 eV of the Fermi level it is lowest (0.33) at −1.25 eV."]}, "run_times": {"this_property": ["Our DFT code, r²SCAN single point with density of states (11 atoms, 10×10×10 k-mesh, 18×18×18 k-mesh for the density of states): 94 s on 16 vCPUs (AMD EPYC)."]}}